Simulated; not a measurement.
{"formula": "CaAuZn", "space_group": "Pnma", "property": "orbital make-up of the electronic states", "method": {"name": "r²SCAN, with Löwdin's projections of the states", "program": "our DFT code", "known_error": "In our tests on 61 crystals, our DFT code and VASP agreed within 0.05 eV on a centre and 1 point on a share nine times in ten, but another choice of orbitals often changes a share by 10 to 60% of itself, and typically moves a centre by 0.1 eV, or by 0.3 for an early metal's d and 0.7 for a metal's p."}, "notes": ["Our DFT code projects the states on free atoms' orbitals, made orthogonal by Löwdin's method, and our own script averages over energy, so counts and shares are approximate.", "A shell's centre is the mean energy of the middle 80% of its filled states, over all its element's atoms, and its marks are the means around their 10% and 90% points. Its count includes its share of the bonds, so a formally empty shell has one too.", "In our tests against measurement (in arXiv:1505.05245 and arXiv:2007.11150), r²SCAN put the d states of Zn and Cd 1.6 to 3.2 eV too high.", "Energies are from the Fermi level, and states are counted down to −12 eV, or −17 for Zn 3d. A shell may have gaps between its marks, so its centre is a mean and needn't be a level. Weight in a distant band can pull a mark far out, and the centre too.", "Densities of states are of both spins, and are converged to about 5%, except beside narrow peaks and in dips. Those at the Fermi level are averaged over about 0.1 eV, so beside a steep edge they take in its tail.", "The empty d shell of Ca is projected on for the shares, and not for the counts.", "The d shell of Ca is wide enough to take in part of the neighbours' states, so its weight at the Fermi level can be too high.", "These states are calculated without spin–orbit coupling, which would split Au 5d."], "caution": "Some of these results are doubtful; see the notes after them.", "values": {"filled_shells": {"Au 5d": {"electrons_per_atom": 9.8, "centre_eV": -4.93, "lower_mark_eV": -6.0, "upper_mark_eV": -4.3}, "Zn 3d": {"electrons_per_atom": 10.0, "centre_eV": -7.5, "lower_mark_eV": -7.6, "upper_mark_eV": -6.9}}, "states_at_the_fermi_level_per_eV_per_atom": 0.52, "mean_states_per_eV_per_atom_in_ranges_from_the_fermi_level": {"−1.5 to 0 eV": 0.33, "−0.3 to 0 eV": 0.49, "0 to 0.3 eV": 0.58, "0 to 1.5 eV": 0.49}, "shares_at_the_fermi_level_percent": {"Ca 3d": 34, "Au 5d": 3, "the rest": 63}, "states_at_the_fermi_level_per_eV_per_atom_of_its_element": {"Ca 3d": 0.53, "Au 5d": 0.053, "Zn 3d": 0.005}}, "structure": {"cell": {"a": 7.226, "b": 4.479, "c": 7.821}, "sites": [["Ca", "4c", 0.0091, 0.25, 0.1957], ["Au", "4c", 0.2887, 0.25, 0.9004], ["Zn", "4c", 0.1705, 0.25, 0.5769]], "relaxed_in": "r²SCAN", "starting_structure": "a calculated one from the Alexandria database"}, "ground_state": {"method": "r²SCAN", "program": "our DFT code", "energy_above_hull_meV_per_atom": 0, "magnetic_order": "none"}, "notes_on_the_results": {"notes": ["Within 1.5 eV of the Fermi level the density of states, per eV and atom and averaged over about 0.1 eV, is highest (0.60) at +0.20 eV. Within 1.5 eV of the Fermi level it is lowest (0.21) at −1.40 eV.", "The rest of the states lies in shells that aren't named, such as most elements' outer s, or in no orbital, as between the atoms. At the Fermi level it is so large that the named shells are a poor description. Most metals' empty p shells aren't projected on, so their neighbours' counts and shares take in part of that weight.", "The remaining notes are on the crystal's structure and ground state.", "Learned potentials relaxed some other structures of this formula and put them higher, and DFT didn't calculate them, so one may still be lower."]}, "run_times": {"this_property": ["Our DFT code, r²SCAN single point with density of states, 2 runs (12 atoms, 200 k-points, 1,215-point k-mesh for the density of states): 29 to 30 s each on 16 vCPUs (AMD EPYC).", "Of these, the runs added for the analysis of the shells (methods run: r²SCAN) used 8.0 vCPU-minutes.", "Of these, the runs added for the analysis of the Fermi level (methods run: r²SCAN) used 7.7 vCPU-minutes.", "A calculation may also rest on runs that weren't added for it."]}}